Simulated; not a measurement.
{"formula": "CsP15", "space_group": "P-1", "property": "refractive index and optical absorption", "method": {"name": "r²SCAN+rVV10 by independent particles, moved to HSE06's gap, without excitons, local fields, phonons or spin–orbit coupling", "program": "dft", "known_error": "In our tests on 54 crystals with direct gaps over 1.2 eV, it missed the refractive index measured below the gap by 3% on average, while Abbe numbers were about a quarter too high, and absorption near the edge was often only half the measured."}, "notes": ["Local fields would lower the index and the absorption most for light polarised perpendicular to its layers. In our tests on four layered semiconductors, that index less the one within the layers was 0.2 to 0.6 too high, so a large birefringence may be half the real one, and a small one many times too small or of the wrong sign.", "The onsets share the error of HSE06's gap. In our tests on 150 semiconductors to which it gave 1 to 4 eV, HSE06 missed the measured gap by 0.3 eV on average, and was up to about 1 eV too narrow in ionic ones.", "Coordinates of k are in the reciprocal axes of the conventional cell.", "The remaining notes are on the crystal's structure and ground state.", "The gap in r²SCAN+rVV10 is typically 20 to 30% too narrow, by our tests."], "values": {"refractive_index_at_long_wavelengths": 2.73, "electronic_permittivity": 7.47, "refractive_index_at_589_nm": 3.06, "refractive_index_at_589_nm_by_polarisation": {"at 50° from a": 2.79, "at 35° from c": 2.97, "at 45° from b": 3.39}, "birefringence_at_long_wavelengths": 0.377, "birefringence_at_589_nm": 0.604, "abbe_number": null, "onset_of_direct_absorption_at_1_per_μm_eV": 2.33, "onset_above_band_gap_eV": 0.32, "onset_of_direct_absorption_at_10_per_μm_eV": 2.59, "direct_absorption_at_589_nm_per_μm": 0, "efficiency_of_an_ideal_solar_cell_0.5_μm_thick_by_direct_absorption_percent": 14.1}, "structure": {"cell": {"a": 7.299, "b": 9.23, "c": 12.741, "alpha": 88.76, "beta": 78.6, "gamma": 70.95}, "sites": [["Cs", "2i", 0.2203, 0.2874, 0.4971], ["P", "2i", 0.0115, 0.0719, 0.6982], ["P", "2i", 0.0132, 0.1565, 0.0826], ["P", "2i", 0.0279, 0.6064, 0.8616], ["P", "2i", 0.1087, 0.6037, 0.6897], ["P", "2i", 0.1152, 0.7312, 0.1855], ["P", "2i", 0.2022, 0.9158, 0.7932], ["P", "2i", 0.2526, 1.0019, 0.2953], ["P", "2i", 0.3043, 0.039, 0.12], ["P", "2i", 0.2945, 0.6175, 0.3026], ["P", "2i", 0.3133, 0.5163, 0.917], ["P", "2i", 0.3303, 0.7109, 0.68], ["P", "2i", 0.3372, 0.8082, 0.0603], ["P", "2i", 0.3866, 0.2713, 0.879], ["P", "2i", 0.4863, 0.7649, 0.2961], ["P", "2i", 0.4757, 0.407, 0.207]], "relaxed_in": "r²SCAN+rVV10", "starting_structure": "a guess, made by putting other elements into another crystal's structure, and relaxing or resizing it with learned potentials"}, "ground_state": {"method": "r²SCAN+rVV10", "program": "dft", "energy_above_hull_meV_per_atom": 0, "magnetic_order": "none"}, "notes_on_the_results": {"notes": ["Every transition is moved up by 0.53 eV, which makes the least direct gap 2.14 eV, as in HSE06. The band gap in HSE06 is 2.01 eV, and without phonons nothing is absorbed between the two.", "The transition across r²SCAN+rVV10's least direct gap, at the zone-boundary point k = (0.5, 0.5, 0.5), is forbidden or nearly so: its Kane energy 2|p|²/m is under 0.01 eV. The first transition at that point whose mean Kane energy is 1 eV or more lies 1.32 eV higher.", "Some polarisation reaches 1 per μm at 2.29 eV, and at 2.41 eV all of them do, a spread of 0.12 eV. The first polarisation lies at 45° from c and the last at 32° from b, 25° apart.", "Up to 9 eV, the mean ε₂, smoothed by 0.1 eV, has a peak of 14 at 5.7 eV.", "The mean index rises by 0.3746 from 656 to 486 nm, for an Abbe number of 5.5, which doesn't count, since the crystal absorbs at or near those wavelengths.", "Sunlight (AM1.5G) offers 14.4 mA/cm² above the band gap of 2.01 eV, of which a film 500 nm thick on a mirror, with no reflection at its front, absorbs 9.0 by direct transitions. With only the radiative loss of a perfect absorber with that gap, a film's efficiency would be 14.1%."]}, "run_times": {"this_property": ["HSE06 single point with band energies (32 atoms, 12 k-points, bands at 7 k-points): 18 s on 32 vCPUs (AMD EPYC).", "r²SCAN+rVV10 single point with independent-particle optics (32 atoms, 24 k-points, 12-point k-mesh for the optics, 228 bands, k·p interpolation between the k-points): 49 s on 16 vCPUs (Intel Xeon).", "r²SCAN+rVV10 single point with independent-particle optics (32 atoms, 24 k-points, 1 k-point for the optics, 55 empty bands): 21 s on 16 vCPUs (AMD EPYC).", "Together these used 28 vCPU-minutes."]}}